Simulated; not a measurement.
{"formula": "ZnBe3Te4", "space_group": "P-43m", "property": "point defect", "of": {"defect": "F on Te's site"}, "method": {"name": "HSE06 supercell at one k-point, with the atoms held where r²SCAN left them after a search in PBEsol, and corrected for its size", "program": "VASP 6.6.1, with our DFT code for the band gap and the permittivities, and pydefect 0.10.1 for the correction", "known_error": "Twenty donors' levels were 0.13 eV from measured ones on average, but the eight deeper than 0.1 eV were 0.3 off and the worst 1.2."}, "notes": ["Only the nearest neighbours are listed, so longer bonds may be left out.", "The remaining notes are on the crystal's structure and ground state.", "The gap in r²SCAN is typically 20 to 30% too narrow, by our tests.", "With spin–orbit coupling a gap in r²SCAN is usually too narrow, so it needn't be nearer the real one than the gap without."], "caution": "Some of these results are doubtful; see the notes after them.", "structure": {"cell": {"a": 5.777}, "sites": [["Zn", "1a", 0, 0, 0], ["Be", "3c", 0, 0.5, 0.5], ["Te", "4e", 0.2595, 0.2595, 0.2595]], "relaxed_in": "r²SCAN", "starting_structure": "a calculated one, made by putting other elements into a structure from the Materials Project or the Crystallography Open Database and relaxing it with the learned potential PET-OMat"}, "values": {"host_band_gap_eV": 2.71, "stable_charges": [1, -1], "transition_levels": [{"charges": "+1/-1", "above_valence_band_eV": 1.46, "below_conduction_band_eV": 1.25}]}, "ground_state": {"method": "r²SCAN", "program": "our DFT code", "energy_above_hull_meV_per_atom": 17, "magnetic_order": "none"}, "notes_on_the_results": {"notes": ["Charges from +1 to −1 were calculated, in a supercell of 48 atoms whose images lie 10.0 Å apart. There, at one mean-value k-point, away from Γ, VASP relaxed 15 defect structures with PBEsol, and then, with r²SCAN, the best at each charge that the defect held. A relaxation stops, often at its first step in the second functional, once it is predicted to gain under 4 meV more in the first or 8 meV in the second, and that gain is counted. One that runs out of steps may have up to 50 meV left. The size correction (after Kumagai and Oba) uses a static permittivity of 8.8.", "VASP then ran HSE06 on four of the defect's structures and on the perfect cell, with the atoms held. Those are the states that were stable in r²SCAN or might become so, and the hybrid hasn't tested any other charge. The valence-band top is the perfect cell's highest level, moved by r²SCAN's step from its k-point to the true top, and the gap of 2.7 eV is HSE06's by our DFT code. These values leave out spin–orbit coupling, which narrows the ground state's gap by 0.28 eV.", "As the Fermi level rises through the gap, the defect's charge goes from +1 to −1. (+1/−1) lies 1.46 eV above the valence-band top and 1.25 eV below the conduction-band bottom. It takes more than one electron at once (negative U), and there the charge 0 lies 0.40 eV higher.", "Counting from the valence-band top, the study from r²SCAN's energies, in the same gap, has (+1/−1) at 1.37 eV.", "At a charge of +1, it has 2 Be at 1.61 Å, where Te had 3 Be at 2.47 Å and 1 Zn at 2.60 Å (of which 1 Zn is now 3.68 Å away and 1 Be is now 3.93 Å away), and lies 1.1 Å off the site. At a charge of −1, it has 2 Be at 1.60 Å, where Te had 3 Be at 2.47 Å and 1 Zn at 2.60 Å (of which 1 Zn is now 2.96 Å away and 1 Be is now 3.54 Å away), and lies 1.3 Å off the site, and one Zn atom has moved 1.5 Å off its site.", "HSE06 often makes so wide a gap too narrow, by a few tenths of an eV or, in the widest, by over 2 eV, so levels may lie further from one edge or both than is given, and one just inside the true gap may be missed."]}, "run_times": {"this_property": ["Our DFT code, r²SCAN single point (8 atoms, 54 k-points): 6 s on 4 vCPUs (AMD EPYC).", "Our DFT code, HSE06 single point (8 atoms, 54 k-points): 15 s on 16 vCPUs (AMD EPYC).", "Our DFT code, r²SCAN single point with band energies (8 atoms, 5×5×5 k-mesh, bands at 4 k-points): 8 s on 4 vCPUs (AMD EPYC).", "Our DFT code, r²SCAN DFPT Γ-point phonons, permittivity and Born charges with their ground state (8 atoms, 5×5×5 k-mesh, further k-points of its own for the field's response): 18 s on 16 vCPUs (AMD EPYC).", "pydefect, finite-size charge corrections, 19 runs: 2 to 3 s each on 4 vCPUs (AMD EPYC), summing to 42 s.", "Its runs, timed or not, include those on the perfect crystal, and the semilocal search for the defect's structures."]}}